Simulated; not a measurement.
{"formula": "SrCaF4", "space_group": "R-3m", "property": "point defect", "of": {"defect": "interstitial H"}, "method": {"name": "DD-RSH-CAM supercell at one k-point, with the atoms held where r²SCAN left them after a search in PBEsol, and corrected for its size", "program": "VASP 6.6.1, with our DFT code for the band gap and the permittivities, and pydefect 0.10.1 for the correction", "known_error": "Hydrogen's levels were 0.13 eV from measured ones on average in eight semiconductors, though in wide gaps it came out deep where a shallow state is also seen."}, "notes": ["Charges from +1 to −1 were calculated, in a supercell of 66 atoms whose images lie 10.5 Å apart. There, at one mean-value k-point, away from Γ, VASP relaxed eleven defect structures with PBEsol, and then, with r²SCAN, the best at each charge that the defect held. A relaxation stops, often at its first step in the second functional, once it is predicted to gain under 4 meV more in the first or 8 meV in the second, and that gain is counted. One that runs out of steps may have up to 50 meV left. The size correction (after Kumagai and Oba) uses a static permittivity of 6.8 to 7.6 by axis.", "Only its likeliest places were calculated, so a lower one may have been missed. Only the nearest neighbours are listed, so longer bonds may be left out.", "In our tests on seven alkali halides, DD-RSH-CAM's gap was within 0.45 eV of the measured one in five, and 0.8 and 1.3 eV too wide in the two fluorides. So this gap may be too wide, and levels may lie nearer one edge or both than is given.", "The remaining notes are on the crystal's structure and ground state.", "The gap of a halide in r²SCAN is typically 25 to 35% too narrow, by our tests."], "caution": "Some of these results are doubtful; see the notes after them.", "values": {"host_band_gap_eV": 12.97, "stable_charges": [1, -1], "transition_levels": [{"charges": "+1/-1", "above_valence_band_eV": 8.88, "below_conduction_band_eV": 4.09}]}, "structure": {"cell": {"a": 3.979, "c": 19.408}, "sites": [["Sr", "3a", 0, 0, 0], ["Ca", "3b", 0, 0, 0.5], ["F", "6c", 0, 0, 0.1292], ["F", "6c", 0, 0, 0.3794]], "relaxed_in": "r²SCAN", "starting_structure": "a calculated one from the Alexandria database"}, "ground_state": {"method": "r²SCAN", "program": "our DFT code", "energy_above_hull_meV_per_atom": 15, "magnetic_order": "none"}, "notes_on_the_results": {"notes": ["VASP then ran DD-RSH-CAM on three of the defect's structures and on the perfect cell, with the atoms held. Those are the states that were stable in r²SCAN or might become so, and the hybrid hasn't tested any other charge. The valence-band top is the perfect cell's highest level, moved by r²SCAN's step from its k-point to the true top, and the gap of 13.0 eV is DD-RSH-CAM's by our DFT code. DD-RSH-CAM's share of exact exchange falls from 100% at short range to 46% at long range, which is the inverse of the crystal's electronic permittivity, and is half way between at 0.3 Å.", "As the Fermi level rises through the gap, the defect's charge goes from +1 to −1. (+1/−1) lies 8.88 eV above the valence-band top and 4.09 eV below the conduction-band bottom. It takes more than one electron at once (negative U), and there the charge 0 lies 0.65 eV higher.", "Counting from the valence-band top, the study from r²SCAN's energies, in HSE06's gap of 9.0 eV, has (+1/−1) at 5.88 eV. That puts (+1/−1) 3.16 eV below HSE06's conduction-band bottom.", "At a charge of +1, it has 2 F at 1.11 to 1.15 Å. At a charge of −1, it has 8 F at 2.54 to 2.64 Å, 3 Sr at 2.58 Å and 3 Ca at 2.77 Å.", "At a charge of +1, DD-RSH-CAM leaves a force of 1.1 eV/Å, net of any in the perfect cell, on an atom, so that state might gain up to some tenths of an eV by relaxing.", "Another form of this crystal is 1 meV per atom lower, so this one may be unstable to a distortion that this supercell can't hold."]}, "run_times": {"this_property": ["Our DFT code, r²SCAN DFPT permittivity and Born charges with their ground state (6 atoms, 108 k-points, further k-points of its own for the field's response): 12 s on 4 vCPUs (AMD EPYC).", "Our DFT code, RPA@r²SCAN dielectric matrix at one q-point with its ground state (6 atoms, 4 k-points, 796 empty bands, 150 eV screening cutoff): 12 s on 4 vCPUs (Intel Xeon).", "Our DFT code, DD-RSH-CAM single point (6 atoms, 64 k-points): 6 s on 16 vCPUs (AMD EPYC).", "Our DFT code, DD-RSH-CAM's screened stand-in single point with band energies (6 atoms, 64 k-points, bands at 1 k-point): 15 s on 16 vCPUs (Intel Xeon).", "Our DFT code, r²SCAN single point (6 atoms, 108 k-points): 5 s on 4 vCPUs (Intel Xeon).", "Our DFT code, HSE06 single point with band energies (6 atoms, 64 k-points, bands at 1 k-point): 9 s on 16 vCPUs (AMD EPYC).", "Our DFT code, r²SCAN single point with band energies (6 atoms, 256 k-points, bands at 4 k-points): 8 s on 4 vCPUs (Intel Xeon).", "Our DFT code, r²SCAN DFPT Γ-point phonons, permittivity and Born charges with their ground state (6 atoms, 108 k-points, further k-points of its own for the field's response): 30 s on 4 vCPUs (Intel Xeon).", "pydefect, finite-size charge corrections, 13 runs: 2 to 3 s each on 4 vCPUs (AMD EPYC), summing to 36 s.", "Its runs, timed or not, include those on the perfect crystal, and the semilocal search for the defect's structures."]}}